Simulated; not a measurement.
{"formula": "CaS", "space_group": "Fm-3m", "property": "thermal expansion", "method": {"name": "the quasi-harmonic approximation to first order (Grüneisen's relation), by finite displacements in r²SCAN", "program": "The DFT code for the forces and stresses, with our own scripts for the phonons and their sums", "known_error": "In our test of r²SCAN on 31 insulators without moments, mostly simple and all bonded in three dimensions, the mean coefficient near 300 K was typically 9% from the measured one, and nine in ten were within 20%."}, "notes": ["The phonons are frozen waves at 5 special wavevectors, in supercells of up to 8 atoms, with the crystal pulled and pushed by up to 0.8%.", "The modes and the stiffness are kept as at 0 K, so above 300 K a real crystal's coefficient usually rises further than these do.", "The full quasi-harmonic approximation, which lets the crystal soften as it swells, tends to overshoot in insulators. Here the full approximation takes each frequency as a straight line in the strain. In our test on seven cubic crystals, a fifth to a third of its rise over the first-order value came from that simplification.", "In our test, a finer set of wavevectors typically moved the Grüneisen parameter of a group of modes by under 0.1, but by up to 0.4, and its mean frequency by up to 6%.", "The listed modes are at the volume of 0 K, and their Grüneisen parameters are for pressure from all sides. A single mode's is less sure than a group's, above all at a low frequency.", "Left out are defects, melting and other changes of phase, and any anharmonicity beyond the modes' shift with strain.", "A mean coefficient is over the directions, and at one temperature unless a range is named. The bulk moduli are Reuss's bound. Those at 0 and 300 K are the static lattice's at those temperatures' volumes, so they have only the softening that comes from swelling. The modes are grouped by frequency, and their Grüneisen parameters are weighted by heat capacity. Those, the thermal pressures and any compliances are at the volume of 0 K with zero-point motion, and the mean coefficient is the thermal pressure over three times the modulus there.", "Wavevectors q are in the reciprocal axes of the conventional cell.", "The remaining notes are on the crystal's structure and ground state.", "The gap in r²SCAN is typically 20 to 30% too narrow, by our tests."], "structure": {"cell": {"a": 5.696}, "sites": [["Ca", "4a", 0, 0, 0], ["S", "4b", 0.5, 0.5, 0.5]], "relaxed_in": "r²SCAN", "starting_structure": "a measured one from the Crystallography Open Database"}, "values": {"mean_linear_expansion_at_300_K_1e-6_per_K": 13.2, "mean_linear_expansion_by_temperature_1e-6_per_K": {"100 K": 7.2, "200 K": 11.9, "300 K": 13.2, "400 K": 13.7, "500 K": 14.0, "700 K": 14.2, "1000 K": 14.3, "1300 K": 14.3}, "mean_linear_expansion_from_300_to_1000_K_1e-6_per_K": 14.0, "fully_quasi_harmonic_expansion_at_300_K_1e-6_per_K": 14.0, "mean_gruneisen_parameter_at_300_K": 1.45, "mean_frequency_by_third_of_the_modes_cm-1": {"lowest": 138, "middle": 206, "highest": 256}, "gruneisen_parameter_by_third_of_the_modes": {"lowest": 1.0, "middle": 1.6, "highest": 1.7}, "part_of_mean_expansion_by_third_of_the_modes_1e-6_per_K": {"lowest": 3.2, "middle": 5.0, "highest": 5.1}, "thermal_pressure_at_300_K_MPa_per_K": 2.4, "zero_point_swelling_percent_of_volume": 0.65, "volume_at_300_K_Å3_per_atom": 23.43, "density_at_300_K_g_per_cm3": 2.56, "static_bulk_modulus_GPa": 61, "bulk_modulus_at_0_K_GPa": 60, "bulk_modulus_at_300_K_GPa": 58, "heat_capacity_at_constant_pressure_at_300_K_J_per_K_mol_atoms": 23.4, "specific_heat_at_300_K_J_per_g_K": 0.649, "calculated_wavevectors": [{"at": "q = (1/4, 1/4, 1/4)", "percent_of_zone": 12.5, "modes_as_cm-1_and_gruneisen_parameter": [[102, 1.9], [102, 1.9], [157, 1.1], [219, 2.1], [219, 2.1], [333, 1.05]]}, {"at": "q = (1/2, 0, 0)", "percent_of_zone": 12.5, "modes_as_cm-1_and_gruneisen_parameter": [[92, 0.0], [92, 0.0], [179, 2.26], [231, 2.26], [231, 2.26], [287, 0.84]]}, {"at": "q = (3/4, 1/4, 1/4)", "percent_of_zone": 37.5, "modes_as_cm-1_and_gruneisen_parameter": [[139, 1.0], [164, 1.2], [202, 0.76], [220, 2.2], [236, 2.12], [264, 1.41]]}, {"at": "q = (1/2, 1/2, 0)", "percent_of_zone": 25.0, "modes_as_cm-1_and_gruneisen_parameter": [[137, 0.1], [157, 2.3], [200, 1.72], [217, 1.58], [238, 2.24], [279, 0.94]]}, {"at": "W", "percent_of_zone": 12.5, "modes_as_cm-1_and_gruneisen_parameter": [[164, 0.3], [164, 0.3], [194, 1.65], [223, 1.47], [244, 2.18], [244, 2.18]]}]}, "measured": ["The measured bulk modulus is 64 GPa, from the equation of state (quoted by Okba and Mezouar, Journal of Nano- and Electronic Physics, 2022).", "The measured heat capacity is 23.7 J/(K·mol of atoms), at 300 K (quoted by Nath et al., arXiv:1603.06924, 2016).", "The measured linear thermal expansion is 13.4 × 10⁻⁶/K, up to 723 K, by x-ray powder diffraction (Barbaro et al., 2023). Expansion usually quickens as a crystal warms, so a value that takes in higher temperatures tends to lie above the one at 300 K.", "Measured: bulk modulus 56.7 GPa (oldhamite, isothermal, high-pressure XRD).", "Measured: bulk modulus 56.7 GPa (oldhamite, XRD under pressure).", "Measured: bulk modulus 64 GPa (high-pressure equation of state).", "Measured: density 2.59 g/cm³ (oldhamite, calculated from X-ray cell).", "Measured: density 2.59 g/cm³ (cubic, 298 K).", "Measured: density 2.59 g/cm³ (oldhamite, cubic).", "Measured: heat capacity 47.4 J/(mol K) (300 K).", "Measured: heat capacity 11.34 cal/(mol K) (298 K).", "Measured: linear thermal expansion coefficient 14.8 10⁻⁶/K (cubic, 273 to 1123 K).", "Measured: volume 23.03 Å³/atom (diffraction)."], "ground_state": {"method": "r²SCAN", "program": "dft", "energy_above_hull_meV_per_atom": 0, "magnetic_order": "none"}, "notes_on_the_results": {"notes": ["The wavevectors were chosen by the learned potentials PET-OMAD and PET-MAD, which give 14.1 and 13.8 × 10⁻⁶/K for the mean coefficient at 300 K, on structures that the potentials relaxed and DFT didn't. In our tests such a set typically missed a denser one's mean coefficient by 1%, and one time in ten by 4%.", "No mode at these wavevectors has a negative Grüneisen parameter.", "In DFT the crystal has no imaginary mode at the wavevectors that were calculated for these numbers, near the volume that zero-point motion gives it. It is stable throughout the zone in the learned potentials PET-OMAD, PET-MAD and PET-OMat, on structures that the potentials relaxed and DFT didn't.", "A separate calculation of its harmonic spectrum, by frozen waves, found no imaginary mode at its own wavevectors."]}, "run_times": {"this_property": ["The learned potential PET-OMAD, relaxation, and quasi-harmonic phonons in supercells (2-atom unit cell): 28 s on 4 vCPUs (AMD EPYC).", "The learned potential PET-MAD, relaxation, and quasi-harmonic phonons in supercells (2-atom unit cell): 23 s on 4 vCPUs (AMD EPYC).", "The learned potential PET-OMat, relaxation, and quasi-harmonic phonons in supercells (2-atom unit cell): 20 s on 4 vCPUs (AMD EPYC).", "r²SCAN single point (2 atoms, 8×8×8 k-mesh): 5 s on 4 vCPUs (AMD EPYC).", "r²SCAN single point, 17 runs: from 4 s (2 atoms, 8×8×8 k-mesh) to 15 s (8 atoms, 100 k-points) on 4 vCPUs (AMD EPYC), summing to 3.1 min.", "Together these used 17 vCPU-minutes."]}}